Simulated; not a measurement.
{"material": "amorphous SiO₂/largely crystalline HfO₂ with an oxide layer of 50% Ce and 50% Li", "family": "dipole layers between amorphous silica and largely crystalline hafnia", "design": {"dopant": "Li", "codopant": "Ce", "share": 50}, "added_cations_1e14_per_cm2": {"Ce": 3.63, "Li": 3.63}, "method": "Learned potentials made this structure. NEP89 quenched the two films, and PET-MAD relaxed them, and then, with every mass set to 25 u, melted the middle of the stack at 5000 K, held it at 3200 K for 4.5 ps, cooled it to 1400 K in 9 ps and then to 100 K, and relaxed it. r²SCAN at 500 eV (PAW, Γ point, dipole correction) then relaxed it for up to 12 steps, towards 0.12 eV/Å. Atoms tagged 0 stayed where the potentials put them, and those tagged 2 moved as one body. The undoped stacks' and crystalline oxides' values were calculated beforehand in the DFT code, with the same PAW files. A threshold shift is the vacuum step of a blank, which is the same stack with a layer of HfO₂, less this stack's.", "check_against_measurements": "This method missed its check: for six elements, differences between mean shifts were 0.32 V off, where 0.25 was allowed and predicting no change gives 0.44. That supports a large change's direction, and not its size. The other quantities are unchecked. No measured shift was compared for Ce. No measured shift was compared for Li.", "limits": "There is no silicon channel, gate metal or fixed charge, and the layer was put at the interface by hand. The potentials have no explicit long-range electrostatics. PET-MAD's energies favour large dipoles more than r²SCAN's do, so it probably exaggerates differences between layers. The slab's free faces can set its gap. The melt's height is fixed by an assumed volume for each oxide, which the added thickness mostly repeats.", "note": "This is one small glass. Its step scatters from glass to glass by 0.6 to 1.2 V, depending on the layer, so only the mean of many is a prediction. A state's shares are as the DFT code divides it among the atoms, and another division would give other shares.", "zero_of_the_shifts": "The blank only adds HfO₂ to HfO₂, which should shift nothing, yet its vacuum step lies 0.26 ± 0.05 V from that of the stack with no layer, for an unknown cause. So the zero of these shifts is unsure by about that much, and those from the blank were mostly more negative than the measured ones.", "threshold_shift_of_all_cells_V": {"mean": -0.729, "standard_error": 0.064, "cells": 121, "mean_from_the_stack_with_no_layer": -0.467}, "r2SCAN": {"vacuum_step_hafnia_less_silica_eV": -0.885, "slab_gap_eV": 1.331, "highest_filled_state_shares": {"O": 0.95, "Si": 0.0, "Hf": 0.05, "Li": 0.0, "Ce": 0.0}, "lowest_empty_state_shares": {"O": 0.04, "Si": 0.0, "Hf": 0.0, "Li": 0.0, "Ce": 0.96}, "threshold_shift_V": -1.114, "largest_force_left_eV_per_angstrom": 0.045, "dopants": {"Ce": {"effective_coordination_number": 4.42, "oxygen_bond_angstrom": 2.175, "share_of_its_oxygens_on_Si": 0.2, "share_of_its_oxygens_on_Hf": 0.67}, "Li": {"effective_coordination_number": 2.98, "oxygen_bond_angstrom": 1.959, "share_of_its_oxygens_on_Si": 0.5, "share_of_its_oxygens_on_Hf": 0.33}}, "Si_O_Si_bridges": 46, "oxygens_on_one_Si": 5, "O_O_bonds": 0}, "HSE06_on_that_structure": {"vacuum_step_hafnia_less_silica_eV": -0.939, "slab_gap_eV": 2.842}, "structure_from_the_learned_potentials": {"cell_angstrom": [10.5, 10.5, 28.0], "elements": "O O O O Si O O Si O O O Si O O Si O O Si O O O O O O O O O O Si O Si O Si O O Si O Si O O O O Si O Si O O Si O O Si Si Si O O Si O O O O O Si Si O Si Si O Si Si Si O O O O O O O O O O O Hf Hf O Hf Hf O O O O O O O O O O O O O Hf O Hf O Hf O O O Hf O O O O Hf O O O O O Hf O Hf O Hf Hf Hf Hf Hf Hf Hf Hf O O O Hf Hf O O Hf O O O Hf O Hf O O Li O Li O O O Ce Ce O Ce O Li Ce O O Li", "tags": "101111010100111100110011010010011000100010010101010101110000000101001001112111112221212111222121222222121211122211112212112111112122122222221112111111111111111111", "positions_angstrom": [[1.472, 2.081, 9.492], [8.316, 8.392, 5.205], [4.642, 5.129, 12.336], [1.568, 0.789, 11.766], [1.803, 2.268, 11.069], [8.87, 5.412, 12.008], [6.318, 6.711, 5.027], [4.782, 1.924, 11.539], [1.421, 1.264, 5.281], [5.048, 1.333, 10.038], [6.534, 1.057, 5.706], [5.37, 5.598, 5.718], [6.106, 9.437, 10.058], [4.36, 5.298, 9.498], [7.511, 9.333, 10.821], [0.833, 3.469, 11.524], [9.181, 1.003, 5.347], [1.27, 0.757, 8.578], [7.711, 0.147, 11.767], [8.885, 2.616, 12.144], [0.269, 9.429, 5.481], [5.67, 9.144, 5.513], [7.782, 7.908, 11.637], [3.06, 7.403, 8.806], [2.613, 5.385, 7.322], [6.609, 5.76, 10.67], [7.86, 4.992, 7.883], [8.038, 2.604, 7.063], [4.946, 5.846, 10.977], [3.978, 0.631, 5.482], [2.709, 4.539, 5.937], [8.98, 6.412, 9.606], [3.234, 8.197, 10.226], [3.137, 3.019, 6.235], [5.168, 0.045, 7.779], [8.206, 8.943, 8.106], [0.838, 10.072, 9.606], [0.126, 0.5, 5.864], [1.202, 4.577, 5.345], [2.591, 0.856, 7.651], [3.358, 2.7, 11.382], [9.595, 8.329, 7.527], [6.825, 8.054, 5.788], [4.408, 7.416, 11.031], [2.78, 1.459, 6.15], [3.615, 9.704, 9.766], [8.992, 4.563, 5.543], [8.088, 6.39, 10.963], [10.44, 6.802, 5.553], [4.456, 0.088, 15.356], [10.389, 5.257, 6.026], [0.99, 9.827, 11.242], [3.793, 6.082, 8.162], [10.268, 9.441, 12.241], [9.235, 3.898, 9.955], [7.571, 1.721, 12.377], [3.939, 5.173, 5.05], [8.042, 10.459, 7.54], [7.034, 8.044, 7.417], [0.086, 0.824, 7.477], [4.993, 6.322, 7.119], [9.786, 8.22, 5.912], [7.77, 4.099, 6.533], [8.563, 9.181, 9.641], [9.235, 4.966, 8.752], [4.992, 10.394, 9.355], [6.305, 4.276, 5.875], [5.329, 0.082, 6.156], [9.829, 3.972, 11.962], [7.97, 1.132, 6.428], [10.423, 5.112, 7.66], [1.997, 8.507, 11.245], [1.994, 6.927, 19.082], [2.306, 5.215, 17.206], [5.812, 6.987, 22.919], [9.966, 6.873, 19.274], [2.002, 3.5, 19.054], [4.692, 3.497, 19.279], [1.95, 10.479, 18.979], [4.151, 6.843, 15.361], [8.575, 1.736, 21.157], [1.855, 8.733, 22.545], [4.441, 10.484, 21.446], [4.903, 8.48, 17.274], [9.688, 3.486, 21.446], [6.141, 5.238, 18.896], [5.853, 5.23, 20.963], [7.211, 3.42, 19.072], [2.265, 1.856, 17.196], [9.127, 10.366, 15.434], [8.254, 6.982, 22.971], [3.002, 10.483, 22.97], [3.326, 5.234, 21.158], [4.857, 1.854, 17.313], [0.561, 6.986, 22.917], [9.956, 1.745, 17.353], [5.812, 3.483, 22.921], [0.604, 8.732, 20.96], [3.002, 3.483, 22.973], [1.854, 5.233, 22.545], [8.253, 10.483, 22.97], [7.107, 8.732, 22.547], [4.142, 3.479, 15.382], [1.855, 1.731, 22.546], [7.292, 10.43, 19.002], [0.603, 5.234, 20.959], [9.963, 10.493, 19.278], [0.916, 8.706, 18.836], [4.695, 6.978, 19.32], [3.325, 1.735, 21.157], [8.577, 8.733, 21.156], [8.574, 5.234, 21.155], [8.721, 7.024, 17.672], [6.345, 2.613, 11.682], [2.263, 8.576, 17.207], [8.59, 6.92, 15.197], [8.253, 3.485, 22.973], [5.853, 1.725, 20.963], [3.457, 6.895, 17.58], [0.602, 1.725, 20.961], [9.508, 5.134, 15.098], [9.95, 3.568, 19.225], [7.105, 1.732, 22.547], [6.127, 8.721, 18.878], [3.511, 3.546, 17.518], [0.901, 5.198, 18.791], [0.895, 1.756, 18.795], [8.609, 3.391, 17.61], [4.44, 3.485, 21.45], [6.129, 1.665, 18.861], [3.002, 6.983, 22.971], [5.853, 8.731, 20.963], [8.466, 3.596, 15.538], [9.691, 10.484, 21.444], [7.105, 5.233, 22.548], [3.325, 8.734, 21.156], [0.562, 3.485, 22.915], [4.44, 6.985, 21.446], [5.812, 10.485, 22.919], [0.561, 10.484, 22.917], [10.34, 4.355, 13.541], [8.791, 10.453, 17.556], [7.274, 7.03, 19.155], [9.691, 6.984, 21.444], [7.396, 1.435, 13.938], [4.868, 5.288, 17.378], [3.926, 4.997, 14.021], [9.993, 8.69, 17.422], [7.242, 3.777, 10.326], [4.768, 10.453, 19.249], [7.465, 8.622, 17.165], [7.589, 5.304, 17.377], [8.75, 9.167, 13.879], [5.42, 1.924, 15.059], [10.131, 5.266, 17.053], [3.442, 10.445, 17.283], [7.452, 1.667, 17.172], [4.878, 9.83, 13.617], [6.034, 7.383, 15.528], [4.77, 1.017, 12.851], [6.583, 8.826, 14.107], [8.875, 1.782, 15.098]]}, "structure_after_r2SCAN": {"cell_angstrom": [10.5, 10.5, 28.0], "elements": "O O O O Si O O Si O O O Si O O Si O O Si O O O O O O O O O O Si O Si O Si O O Si O Si O O O O Si O Si O O Si O O Si Si Si O O Si O O O O O Si Si O Si Si O Si Si Si O O O O O O O O O O O Hf Hf O Hf Hf O O O O O O O O O O O O O Hf O Hf O Hf O O O Hf O O O O Hf O O O O O Hf O Hf O Hf Hf Hf Hf Hf Hf Hf Hf O O O Hf Hf O O Hf O O O Hf O Hf O O Li O Li O O O Ce Ce O Ce O Li Ce O O Li", "tags": "101111010100111100110011010010011000100010010101010101110000000101001001112111112221212111222121222222121211122211112212112111112122122222221112111111111111111111", "positions_angstrom": [[1.463, 2.088, 9.456], [8.316, 8.392, 5.205], [4.677, 5.137, 12.308], [1.539, 0.797, 11.735], [1.772, 2.276, 11.032], [8.778, 5.403, 12.012], [6.318, 6.711, 5.027], [4.734, 1.968, 11.372], [1.421, 1.264, 5.281], [4.949, 1.428, 9.859], [6.534, 1.057, 5.706], [5.37, 5.598, 5.718], [6.074, 9.506, 10.068], [4.339, 5.29, 9.494], [7.484, 9.365, 10.803], [0.794, 3.481, 11.407], [9.181, 1.003, 5.347], [1.27, 0.757, 8.578], [7.706, 0.175, 11.73], [8.839, 2.599, 12.09], [0.269, 9.429, 5.481], [5.67, 9.144, 5.513], [7.74, 7.914, 11.587], [3.068, 7.414, 8.79], [2.613, 5.385, 7.322], [6.582, 5.798, 10.586], [7.86, 4.992, 7.883], [8.038, 2.604, 7.063], [4.935, 5.867, 10.948], [3.978, 0.631, 5.482], [2.709, 4.539, 5.937], [8.992, 6.405, 9.609], [3.22, 8.208, 10.21], [3.137, 3.019, 6.235], [5.168, 0.045, 7.779], [8.206, 8.943, 8.106], [0.828, 10.066, 9.587], [0.126, 0.5, 5.864], [1.202, 4.577, 5.345], [2.591, 0.856, 7.651], [3.315, 2.756, 11.327], [9.595, 8.329, 7.527], [6.825, 8.054, 5.788], [4.4, 7.434, 11.017], [2.78, 1.459, 6.15], [3.593, 9.721, 9.77], [8.992, 4.563, 5.543], [8.057, 6.396, 10.935], [10.44, 6.802, 5.553], [4.224, -0.017, 15.022], [10.389, 5.257, 6.026], [0.964, 9.824, 11.22], [3.793, 6.082, 8.162], [10.22, 9.404, 12.168], [9.206, 3.909, 9.97], [7.492, 1.75, 12.281], [3.939, 5.173, 5.05], [8.042, 10.459, 7.54], [7.034, 8.044, 7.417], [0.086, 0.824, 7.477], [4.993, 6.322, 7.119], [9.786, 8.22, 5.912], [7.77, 4.099, 6.533], [8.543, 9.182, 9.638], [9.235, 4.966, 8.752], [4.951, 10.424, 9.335], [6.305, 4.276, 5.875], [5.329, 0.082, 6.156], [9.78, 3.948, 11.841], [7.97, 1.132, 6.428], [10.423, 5.112, 7.66], [1.987, 8.511, 11.23], [1.761, 6.855, 18.763], [2.065, 5.14, 16.884], [5.58, 6.908, 22.569], [9.736, 6.824, 18.935], [1.762, 3.424, 18.723], [4.457, 3.424, 18.921], [1.702, 10.396, 18.616], [3.864, 6.769, 15.003], [8.343, 1.657, 20.806], [1.623, 8.654, 22.195], [4.209, 10.405, 21.096], [4.663, 8.376, 16.912], [9.456, 3.407, 21.096], [5.898, 5.173, 18.546], [5.621, 5.152, 20.613], [6.968, 3.36, 18.74], [2.015, 1.782, 16.856], [8.9, 10.365, 15.15], [8.022, 6.903, 22.621], [2.77, 10.404, 22.62], [3.094, 5.155, 20.807], [4.603, 1.778, 16.967], [0.329, 6.907, 22.567], [9.712, 1.678, 17.018], [5.58, 3.404, 22.57], [0.372, 8.653, 20.61], [2.77, 3.404, 22.623], [1.622, 5.154, 22.195], [8.021, 10.404, 22.619], [6.875, 8.654, 22.196], [3.838, 3.422, 15.076], [1.623, 1.652, 22.195], [7.042, 10.366, 18.683], [0.371, 5.155, 20.609], [9.727, 10.41, 18.934], [0.67, 8.624, 18.487], [4.457, 6.906, 18.97], [3.093, 1.656, 20.806], [8.345, 8.654, 20.806], [8.342, 5.156, 20.805], [8.478, 6.966, 17.355], [6.297, 2.637, 11.517], [2.006, 8.481, 16.863], [8.382, 6.914, 14.897], [8.021, 3.406, 22.623], [5.621, 1.646, 20.613], [3.198, 6.817, 17.261], [0.37, 1.646, 20.611], [9.317, 5.108, 14.799], [9.715, 3.511, 18.875], [6.873, 1.653, 22.197], [5.876, 8.657, 18.532], [3.248, 3.46, 17.183], [0.666, 5.13, 18.467], [0.661, 1.683, 18.448], [8.368, 3.332, 17.295], [4.208, 3.406, 21.099], [5.878, 1.606, 18.519], [2.77, 6.904, 22.62], [5.621, 8.652, 20.613], [8.304, 3.568, 15.231], [9.459, 10.406, 21.094], [6.873, 5.154, 22.197], [3.093, 8.655, 20.806], [0.33, 3.406, 22.565], [4.208, 6.906, 21.096], [5.58, 10.406, 22.569], [0.329, 10.405, 22.567], [10.358, 4.324, 13.4], [8.532, 10.391, 17.262], [7.028, 6.97, 18.809], [9.459, 6.905, 21.094], [7.166, 1.547, 13.818], [4.64, 5.236, 17.013], [3.652, 5.016, 13.868], [9.751, 8.627, 17.056], [7.122, 3.831, 10.185], [4.519, 10.37, 18.878], [7.223, 8.568, 16.825], [7.354, 5.242, 17.037], [8.655, 8.975, 13.788], [5.141, 1.87, 14.763], [9.91, 5.276, 16.733], [3.185, 10.356, 16.93], [7.215, 1.613, 16.854], [4.768, 9.752, 13.335], [5.746, 7.288, 15.206], [4.721, 0.941, 12.582], [6.444, 8.745, 13.862], [8.695, 1.752, 14.908]]}, "run_times": ["melt and quench of 2 cells with the learned potential PET-MAD, 64 runs (162 atoms): 2,129 to 5,358 s each on 4 vCPUs (AMD EPYC, Intel Xeon).", "r²SCAN relaxation, 128 runs (162 atoms): 332 to 5,263 s each on 16 vCPUs (AMD EPYC, Intel Xeon).", "HSE06 single point, 4 runs (162 atoms): 456 to 1,578 s each on 16 vCPUs (AMD EPYC, Intel Xeon)."]}